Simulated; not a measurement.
{"formula": "MgPd2Sn2", "space_group": "Pmmn", "property": "Mössbauer parameters", "of": {"nucleus": "119Sn"}, "method": {"name": "r²SCAN", "program": "dft", "known_error": "In our tests its isomer shifts missed 27 measured ones by 0.12 mm/s on average, and its splittings were typically a quarter off, and too large for tin(II)."}, "notes": ["The parameters are for atoms at rest. Velocities are for the γ ray of 23.87 keV. The splitting has the sign of eQVzz, for the excited level's tabulated quadrupole moment Q of −132 mb (Stone, IAEA, INDC(NDS)-0833, 2021). A site's number counts its element's sites in the structure's order.", "The isomer shift is against CaSnO₃ or SnO₂, from the density at the nucleus by a straight line that is fitted to the measured shifts of 27 sites. How well it ranks similar crystals hasn't been tested.", "Spin–orbit coupling is left out, which can move the gradients at and beside Sn. In our tests it moved some heavy elements' by next to nothing, and Bi's in Bi₂Se₃ by over half."], "structure": {"origin_choice": 2, "cell": {"a": 4.51, "b": 4.586, "c": 9.514}, "sites": [["Mg", "2a", 0.25, 0.25, 0.1714], ["Pd", "2b", 0.25, 0.75, 0.0027], ["Pd", "2b", 0.25, 0.75, 0.3326], ["Sn", "2a", 0.25, 0.25, 0.4959], ["Sn", "2a", 0.25, 0.25, 0.8319]], "relaxed_in": "r²SCAN", "starting_structure": "a calculated one from the Alexandria database"}, "values": {"sites": {"Sn1": {"isomer_shift_mm_per_s": 2.04, "quadrupole_splitting_mm_per_s": 0.63, "Vzz_1e21_V_per_m2": -7.51, "asymmetry": 0.21, "Vzz_axis": "along c (towards a neighbouring Mg)"}, "Sn2": {"isomer_shift_mm_per_s": 1.66, "quadrupole_splitting_mm_per_s": 0.96, "Vzz_1e21_V_per_m2": -11.6, "asymmetry": 0.11, "Vzz_axis": "along a"}}, "mean_isomer_shift_mm_per_s": 1.85}, "ground_state": {"method": "r²SCAN", "program": "dft", "energy_above_hull_meV_per_atom": 0, "magnetic_order": "none"}, "notes_on_the_results": {"notes": ["By Löwdin's projections, Sn1's valence shell holds 1.49 s and 2.68 p electrons, of which the p orbital along the axis of Vzz holds 1.01 electrons, and the two across it 0.84 each on average; Sn2's valence shell holds 1.48 s and 3.12 p electrons, of which the p orbital along the axis of Vzz holds 1.15 electrons, and the two across it 0.99 each on average. These counts move charge from anions to cations, so they compare only between sites with like neighbours, and to about 0.03 electron. In our tests an imbalance of under 0.2 electron followed the gradient poorly. In a few test crystals an s electron was worth about +3.6 mm/s of shift, and a p electron −0.4."]}, "run_times": {"this_property": ["r²SCAN single point with electric field gradients, 2 runs (10 atoms): 19 s (968 k-points) and 24 s (2,028 k-points) on 16 vCPUs (AMD EPYC).", "r²SCAN single point (10 atoms, 448 k-points): 41 s on 4 vCPUs (AMD EPYC).", "Together these used 14 vCPU-minutes."]}}